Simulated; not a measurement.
{"formula": "Mg3CdO4", "space_group": "Pmmm", "property": "refractive index and optical absorption", "method": {"name": "r²SCAN by independent particles, moved to HSE06's gap, without excitons, local fields, phonons or spin–orbit coupling", "program": "dft", "known_error": "In our tests on 54 crystals with direct gaps over 1.2 eV, it missed the refractive index measured below the gap by 3% on average, while Abbe numbers were about a quarter too high, and absorption near the edge was often only half the measured."}, "notes": ["The onsets share the error of HSE06's gap. In our tests on 31 oxides and halides of Zn, Cd, Ga, In, Ge, Sn or Sb, HSE06's gap was nearly always narrower than the measured one, by 0.55 eV on average.", "The remaining notes are on the crystal's structure and ground state.", "The gap in r²SCAN is typically 20 to 30% too narrow, by our tests."], "caution": "The crystal's structure or ground state is in some doubt; see the notes after the results.", "structure": {"cell": {"a": 3.06, "b": 4.381, "c": 6.207}, "sites": [["Mg", "1a", 0, 0, 0], ["Mg", "2t", 0.5, 0.5, 0.2396], ["Cd", "1c", 0, 0, 0.5], ["O", "1e", 0, 0.5, 0], ["O", "1g", 0, 0.5, 0.5], ["O", "2s", 0.5, 0, 0.2234]], "relaxed_in": "r²SCAN", "starting_structure": "a calculated one from the Open Quantum Materials Database"}, "values": {"refractive_index_at_long_wavelengths": 1.83, "electronic_permittivity": 3.35, "refractive_index_at_589_nm": 1.86, "refractive_index_at_589_nm_by_polarisation": {"along a": 1.84, "along b": 1.88, "along c": 1.87}, "birefringence_at_long_wavelengths": 0.037, "birefringence_at_589_nm": 0.042, "abbe_number": 39, "onset_of_direct_absorption_at_1_per_μm_eV": 4.63, "onset_above_band_gap_eV": 1.19, "onset_of_direct_absorption_at_10_per_μm_eV": 5.13, "direct_absorption_at_589_nm_per_μm": 0, "efficiency_of_an_ideal_solar_cell_0.5_μm_thick_by_direct_absorption_percent": 0.0}, "ground_state": {"method": "r²SCAN", "program": "dft", "energy_above_hull_meV_per_atom": 83, "magnetic_order": "none"}, "notes_on_the_results": {"notes": ["Every transition is moved up by 0.92 eV, which makes the least direct gap 4.39 eV, as in HSE06. The band gap in HSE06 is 3.44 eV, and without phonons nothing is absorbed between the two.", "The transition across r²SCAN's least direct gap, at Γ, is forbidden or nearly so: its Kane energy 2|p|²/m is under 0.01 eV. The first transition at that point whose mean Kane energy is 1 eV or more lies 0.26 eV higher.", "The polarisations' onsets lie close together: their spread, from where one reaches 1 per μm to where all do, is 0.04 eV.", "Up to 11 eV, the mean ε₂, smoothed by 0.1 eV, has peaks of 2.4 at 8.8 eV and 2.5 at 10.5 eV.", "The remaining notes are on the crystal's structure and ground state.", "Another structure of this formula, one built by analogy with a form of Ca₃CdO₄, in space group Cmmm, lies 6 meV per atom below the crystal."]}, "run_times": {"this_property": ["HSE06 single point with band energies (8 atoms, 108 k-points, bands at 5 k-points): 9 s on 16 vCPUs (AMD EPYC).", "r²SCAN single point with independent-particle optics (8 atoms, 210 k-points, 105-point k-mesh for the optics, 58 bands, k·p interpolation between the k-points): 23 s on 4 vCPUs (Intel Xeon).", "r²SCAN single point with independent-particle optics (8 atoms, 210 k-points, 1 k-point for the optics, 13 empty bands): 8 s on 4 vCPUs (Intel Xeon).", "Together these used 4.5 vCPU-minutes."]}}